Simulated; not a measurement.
{"material": "Mo₂N on AlSb(001)", "family": "metallic compounds on III–V and II–VI semiconductors", "design": {"semiconductor": "AlSb", "face": "(001)", "contact": "Mo2N"}, "name": "Mo₂N on AlSb(001)", "semiconductor": "AlSb", "semiconductor_face": "(001)", "contact": "Mo2N", "contact_structure": "relaxed from COD 1541975", "contact_space_group": "I4_1/amd", "spin": "none, so any magnetic order is left out", "terminating_element": null, "segregated_element": null, "method": "Periodic cells of alternating semiconductor and contact, each with two interfaces and its own orientation of the contact, which takes the strain. The learned potential PET-MAD chose each cell's endings and arrangement. Our DFT code then relaxed all but the semiconductor's middle in r²SCAN (PAW, 480 eV). A barrier joins r²SCAN's Fermi level to the bulk's HSE06 band edges through the electrostatic potential in that middle, with spin–orbit coupling in the valence edge. It and the interface energy are means of the cell's two interfaces. The interface energy is against the bulk semiconductor and the strained contact, whose strain energy is the learned potential's, at the chemical potentials given, which are in the middle of any range that is left free, and against the pure element for any added atoms. That with no reservoir has each cell at the potentials that favour it least, of those that the two crystals allow. A relaxation has settled once its forces are under 0.12 eV/Å and the next step promises under 0.03 eV, or once they are under 0.35 eV/Å and two steps have gained under 0.03 eV.", "check_against_measurements": {"summary": "This method failed its comparison with measurements on such contacts. Against 47 published barriers of cleanly laid contacts on III–V crystals, nearly all pure metals and two on an antimony-covered face, it was 0.30 eV off (root mean square), and 0.19 eV too low on average. The difference between two contacts on one crystal was 0.22 eV off, which is worse than the 0.17 eV of predicting none, though the difference between two semiconductors under one metal did beat that. These compounds, the ordered alloys and interface energies are unchecked. So these values are this method's, and aren't known to be a real contact's.", "properties": {}}, "notes": ["every interface is clean and at 0 K; the search lets the outer 3 to 4 Å of each crystal mix, which for a reactive metal can take up most or all of the contact, as that may be only 11 Å thick", "the search is short and can miss the lowest arrangement, and the barriers have no image lowering or band bending", "the k-mesh is shifted to leave out the zone's centre, so states at a band's very edge aren't sampled; a negative barrier means that the Fermi level lies in the band, and its size is rough", "VASP supplied the band edges' small steps from the k-mesh to the true extrema, and the spin–orbit shift"], "caution": "Some of these results are doubtful; see the notes after them.", "electron_barrier_eV": 0.9, "hole_barrier_eV": 0.67, "hse06_band_gap_eV": 1.57, "interface_energy_J_per_m2": 0.88, "interface_energy_with_no_reservoir_J_per_m2": 1.12, "values_are": "means over the cells", "cells_without_a_result": 0, "barrier_standard_error_eV": 0.1, "barrier_standard_error_is": "from the 0.14 eV by which such a contact's cells usually scatter", "chemical_potentials_against_the_elements_eV": {"Al": -0.27, "Sb": -0.27, "Mo": -0.24, "N": -0.48}, "cells": [{"contact_face": "(101)", "contact_strains_percent": [2.7, -2.8], "area_angstrom2": 76.4, "formula": "Al32Mo54N32Sb28", "electron_barrier_eV": 0.98, "hole_barrier_eV": 0.59, "interface_energy_J_per_m2": 0.88, "k_mesh": [4, 4, 1], "largest_force_eV_per_angstrom": 0.109, "relaxation_settled": true, "thickest_mixed_layer_angstrom": 0.2, "contact_atoms": 86, "contact_atoms_over_3.6_angstrom_from_the_semiconductors": 46, "structure_from_the_learned_potential": {"lattice_angstrom": [[8.74, 0.0, 0.0], [0.0, 8.74, 0.0], [3.298, -4.329, 35.461]], "species": ["Mo", "Mo", "Mo", "Mo", "Mo", "Mo", "Mo", "Mo", "Mo", "Mo", "N", "Mo", "N", "Mo", "N", "N", "N", "Mo", "N", "N", "N", "Al", "Mo", "Al", "Al", "Al", "Sb", "Sb", "Sb", "Sb", "Al", "Al", "Al", "Al", "Sb", "Sb", "Sb", "Sb", "Al", "Al", "Al", "Al", "Sb", "Sb", "Sb", "Sb", "Al", "Al", "Al", "Al", "Sb", "Sb", "Sb", "Sb", "Al", "Al", "Al", "Al", "Sb", "Sb", "Sb", "Sb", "Al", "Al", "Al", "Al", "Sb", "Sb", "Sb", "Sb", "Al", "Al", "Al", "Al", "Sb", "Sb", "Sb", "Sb", "Al", "Al", "Al", "Al", "N", "N", "N", "N", "Mo", "Mo", "Mo", "Mo", "N", "N", "N", "N", "Mo", "Mo", "Mo", "Mo", "Mo", "Mo", "Mo", "Mo", "Mo", "Mo", "Mo", "Mo", "Mo", "Mo", "Mo", "Mo", "N", "N", "N", "N", "N", "N", "N", "N", "Mo", "Mo", "Mo", "Mo", "Mo", "Mo", "Mo", "Mo", "Mo", "Mo", "Mo", "Mo", "Mo", "Mo", "Mo", "Mo", "N", "N", "N", "N", "N", "N", "N", "N", "Mo", "Mo", "Mo", "Mo"], "cartesian_positions_angstrom": [[2.257, 7.509, -14.998], [4.388, 3.321, -14.962], [6.535, 7.483, -14.933], [8.746, 3.331, -14.816], [2.202, 1.729, -14.15], [0.137, 5.97, -14.128], [4.362, 5.984, -14.111], [6.562, 1.642, -13.911], [6.549, 4.402, -13.276], [2.2, 4.435, -13.306], [2.26, 8.685, -13.323], [4.43, 8.741, -13.239], [6.614, 8.415, -13.163], [0.047, 8.779, -13.106], [4.426, 4.235, -13.065], [8.734, 4.219, -12.908], [7.965, 1.681, -12.294], [2.294, 6.981, -12.297], [4.362, 6.956, -12.254], [0.11, 6.979, -12.248], [5.192, 1.569, -12.152], [3.78, 2.684, -12.17], [1.011, 2.492, -12.011], [6.261, 6.913, -12.03], [8.618, 5.377, -11.392], [6.619, 1.67, -11.0], [2.278, 4.63, -10.286], [2.102, 0.286, -10.246], [6.528, 4.22, -10.085], [6.556, 8.231, -9.627], [4.222, 0.084, -8.559], [0.056, 4.33, -8.528], [0.125, 8.672, -8.468], [4.38, 4.489, -8.468], [4.318, 6.66, -6.947], [4.363, 2.243, -6.992], [0.044, 6.493, -6.931], [0.017, 2.144, -6.971], [6.555, 2.185, -5.408], [6.555, 6.555, -5.408], [2.185, 2.185, -5.408], [2.185, 6.555, -5.408], [6.555, 4.37, -3.863], [6.555, 0.0, -3.863], [2.185, 4.37, -3.863], [2.185, 0.0, -3.863], [0.0, 0.0, -2.318], [0.0, 4.37, -2.318], [4.37, 0.0, -2.318], [4.37, 4.37, -2.318], [0.0, 2.185, -0.772], [0.0, 6.555, -0.772], [4.37, 2.185, -0.772], [4.37, 6.555, -0.772], [2.185, 6.555, 0.772], [2.185, 2.185, 0.772], [6.555, 6.555, 0.772], [6.555, 2.185, 0.772], [2.185, 0.0, 2.318], [2.185, 4.37, 2.318], [6.555, 0.0, 2.318], [6.555, 4.37, 2.318], [4.37, 4.37, 3.863], [4.37, 0.0, 3.863], [0.0, 4.37, 3.863], [0.0, 0.0, 3.863], [4.37, 6.555, 5.408], [4.37, 2.185, 5.408], [0.0, 6.555, 5.408], [0.0, 2.185, 5.408], [6.564, 2.274, 6.951], [6.542, 6.66, 6.954], [2.193, 2.272, 6.951], [2.173, 6.658, 6.956], [7.136, 8.817, 8.46], [2.762, 8.817, 8.463], [6.045, 4.442, 8.468], [1.674, 4.438, 8.469], [0.768, 8.843, 10.202], [3.712, 4.429, 10.156], [5.134, 8.83, 10.187], [8.082, 4.434, 10.158], [3.514, 2.766, 11.024], [0.954, 7.138, 10.992], [5.326, 7.136, 10.994], [7.888, 2.764, 11.015], [7.447, 7.287, 11.073], [3.07, 7.286, 11.074], [5.778, 2.887, 11.101], [1.403, 2.887, 11.109], [7.885, 5.421, 11.852], [3.516, 5.421, 11.846], [0.948, 1.057, 11.95], [5.314, 1.05, 11.92], [3.19, 0.998, 12.072], [5.645, 5.372, 12.057], [1.275, 5.372, 12.06], [7.559, 0.999, 12.067], [3.338, 3.678, 12.96], [1.152, 7.987, 12.953], [7.713, 3.668, 12.956], [5.519, 7.994, 12.947], [1.163, 2.218, 13.759], [5.533, 2.213, 13.74], [7.681, 6.539, 13.716], [3.313, 6.53, 13.72], [5.602, 4.872, 14.666], [7.615, 0.541, 14.665], [1.231, 4.876, 14.67], [3.244, 0.54, 14.672], [5.359, 0.405, 14.742], [7.833, 4.781, 14.81], [0.988, 0.397, 14.733], [3.457, 4.784, 14.838], [3.419, 7.435, 15.609], [5.409, 3.058, 15.697], [7.79, 7.446, 15.61], [1.044, 3.096, 15.762], [5.563, 7.364, 15.805], [7.657, 2.976, 15.81], [1.195, 7.37, 15.817], [3.288, 2.97, 15.825], [5.556, 1.234, 16.702], [7.7, 5.732, 16.749], [1.2, 1.232, 16.706], [3.314, 5.745, 16.781], [5.55, 4.182, 17.524], [7.689, 8.374, 17.544], [1.172, 4.156, 17.612], [3.31, 8.363, 17.547], [5.541, 6.8, 18.446], [7.676, 2.498, 18.447], [1.18, 6.789, 18.52], [3.303, 2.486, 18.454], [5.45, 2.345, 18.471], [7.735, 6.634, 18.644], [1.081, 2.284, 18.47], [3.367, 6.658, 18.718], [3.361, 0.627, 19.392], [5.476, 5.0, 19.477], [7.74, 0.677, 19.366], [1.122, 5.063, 19.666], [5.522, 0.55, 19.54], [7.72, 4.852, 19.646], [1.164, 0.555, 19.626], [3.3, 4.844, 19.71]]}, "structure_relaxed_in_r2scan": {"lattice_angstrom": [[8.74, 0.0, 0.0], [0.0, 8.74, 0.0], [3.314, -3.95, 35.664]], "species": ["Mo", "Mo", "Mo", "Mo", "Mo", "Mo", "Mo", "Mo", "Mo", "Mo", "N", "Mo", "N", "Mo", "N", "N", "N", "Mo", "N", "N", "N", "Al", "Mo", "Al", "Al", "Al", "Sb", "Sb", "Sb", "Sb", "Al", "Al", "Al", "Al", "Sb", "Sb", "Sb", "Sb", "Al", "Al", "Al", "Al", "Sb", "Sb", "Sb", "Sb", "Al", "Al", "Al", "Al", "Sb", "Sb", "Sb", "Sb", "Al", "Al", "Al", "Al", "Sb", "Sb", "Sb", "Sb", "Al", "Al", "Al", "Al", "Sb", "Sb", "Sb", "Sb", "Al", "Al", "Al", "Al", "Sb", "Sb", "Sb", "Sb", "Al", "Al", "Al", "Al", "N", "N", "N", "N", "Mo", "Mo", "Mo", "Mo", "N", "N", "N", "N", "Mo", "Mo", "Mo", "Mo", "Mo", "Mo", "Mo", "Mo", "Mo", "Mo", "Mo", "Mo", "Mo", "Mo", "Mo", "Mo", "N", "N", "N", "N", "N", "N", "N", "N", "Mo", "Mo", "Mo", "Mo", "Mo", "Mo", "Mo", "Mo", "Mo", "Mo", "Mo", "Mo", "Mo", "Mo", "Mo", "Mo", "N", "N", "N", "N", "N", "N", "N", "N", "Mo", "Mo", "Mo", "Mo"], "cartesian_positions_angstrom": [[2.222, 7.584, -15.038], [4.292, 3.315, -15.01], [6.415, 7.541, -14.998], [8.582, 3.344, -14.834], [2.136, 1.802, -14.213], [0.11, 6.109, -14.194], [4.288, 6.123, -14.211], [6.514, 1.708, -14.059], [6.444, 4.53, -13.347], [2.157, 4.541, -13.405], [2.185, 8.757, -13.371], [4.338, 8.839, -13.313], [6.539, 8.491, -13.237], [0.032, 8.876, -13.096], [4.352, 4.346, -13.149], [8.673, 4.335, -12.966], [7.934, 1.766, -12.396], [2.248, 7.064, -12.35], [4.273, 7.067, -12.306], [0.134, 7.059, -12.287], [5.096, 1.648, -12.176], [3.717, 2.789, -12.227], [0.973, 2.622, -12.046], [6.127, 7.014, -12.112], [8.201, 5.513, -11.532], [6.574, 1.677, -11.117], [2.183, 4.706, -10.337], [2.039, 0.372, -10.27], [6.602, 4.059, -9.905], [6.524, 8.242, -9.693], [4.177, 0.1, -8.578], [0.117, 4.318, -8.476], [0.095, 8.673, -8.49], [4.304, 4.496, -8.54], [4.308, 6.653, -6.972], [4.347, 2.266, -6.998], [0.044, 6.506, -6.931], [0.032, 2.127, -6.943], [6.555, 2.185, -5.408], [6.555, 6.555, -5.408], [2.185, 2.185, -5.408], [2.185, 6.555, -5.408], [6.555, 4.37, -3.863], [6.555, 0.0, -3.863], [2.185, 4.37, -3.863], [2.185, 0.0, -3.863], [0.0, 0.0, -2.318], [0.0, 4.37, -2.318], [4.37, 0.0, -2.318], [4.37, 4.37, -2.318], [0.0, 2.185, -0.772], [0.0, 6.555, -0.772], [4.37, 2.185, -0.772], [4.37, 6.555, -0.772], [2.185, 6.555, 0.772], [2.185, 2.185, 0.772], [6.555, 6.555, 0.772], [6.555, 2.185, 0.772], [2.185, 0.0, 2.318], [2.185, 4.37, 2.318], [6.555, 0.0, 2.318], [6.555, 4.37, 2.318], [4.37, 4.37, 3.863], [4.37, 0.0, 3.863], [0.0, 4.37, 3.863], [0.0, 0.0, 3.863], [4.37, 6.555, 5.408], [4.37, 2.185, 5.408], [0.0, 6.555, 5.408], [0.0, 2.185, 5.408], [6.591, 2.256, 6.987], [6.518, 6.636, 6.983], [2.222, 2.243, 6.985], [2.148, 6.621, 6.986], [7.167, 8.794, 8.444], [2.797, 8.78, 8.444], [5.975, 4.431, 8.462], [1.599, 4.41, 8.459], [0.934, 9.27, 10.29], [3.493, 4.838, 10.258], [5.289, 9.231, 10.273], [7.871, 4.848, 10.262], [3.323, 3.199, 11.214], [1.067, 7.577, 11.185], [5.44, 7.564, 11.191], [7.694, 3.196, 11.193], [7.627, 7.834, 11.142], [3.235, 7.825, 11.149], [5.526, 3.435, 11.164], [1.15, 3.422, 11.163], [7.646, 5.865, 11.961], [3.274, 5.862, 11.946], [1.125, 1.498, 12.072], [5.489, 1.492, 12.011], [3.286, 1.363, 12.16], [5.483, 5.734, 12.157], [1.116, 5.744, 12.158], [7.648, 1.372, 12.148], [3.295, 4.126, 13.113], [1.094, 8.452, 13.126], [7.671, 4.111, 13.112], [5.481, 8.468, 13.115], [1.09, 2.602, 13.921], [5.474, 2.594, 13.914], [7.678, 6.961, 13.882], [3.286, 6.945, 13.895], [5.497, 5.286, 14.816], [7.652, 0.94, 14.769], [1.12, 5.284, 14.81], [3.276, 0.932, 14.796], [5.471, 0.808, 14.941], [7.672, 5.209, 14.942], [1.098, 0.806, 14.936], [3.299, 5.213, 14.978], [3.291, 7.849, 15.791], [5.454, 3.48, 15.836], [7.66, 7.872, 15.773], [1.086, 3.513, 15.884], [5.464, 7.75, 15.963], [7.659, 3.402, 15.944], [1.096, 7.748, 15.965], [3.286, 3.403, 15.966], [5.453, 1.686, 16.865], [7.618, 6.127, 16.891], [1.149, 1.688, 16.869], [3.279, 6.109, 16.924], [5.46, 4.618, 17.665], [7.696, 8.884, 17.676], [1.129, 4.59, 17.721], [3.289, 8.876, 17.689], [5.47, 7.243, 18.58], [7.648, 2.899, 18.593], [1.133, 7.234, 18.683], [3.293, 2.853, 18.546], [5.48, 2.796, 18.645], [7.67, 7.117, 18.738], [1.115, 2.754, 18.65], [3.293, 7.133, 18.834], [3.282, 1.035, 19.621], [5.476, 5.443, 19.615], [7.653, 1.076, 19.558], [1.121, 5.463, 19.761], [5.438, 0.994, 19.684], [7.68, 5.342, 19.786], [1.075, 0.985, 19.722], [3.259, 5.323, 19.891]]}}, {"contact_face": "(001)", "contact_strains_percent": [2.7, 2.7], "area_angstrom2": 38.2, "formula": "Al14Mo28N14Sb16", "electron_barrier_eV": 0.82, "hole_barrier_eV": 0.75, "interface_energy_J_per_m2": 0.89, "k_mesh": [4, 4, 1], "largest_force_eV_per_angstrom": 0.182, "relaxation_settled": false, "thickest_mixed_layer_angstrom": 0.0, "contact_atoms": 42, "contact_atoms_over_3.6_angstrom_from_the_semiconductors": 30, "structure_from_the_learned_potential": {"lattice_angstrom": [[4.37, 4.37, 0.0], [-4.37, 4.37, 0.0], [0.073, -0.092, 36.782]], "species": ["N", "N", "Mo", "Mo", "Mo", "Mo", "Mo", "Mo", "Mo", "Mo", "N", "N", "Sb", "Sb", "Al", "Al", "Sb", "Sb", "Al", "Al", "Sb", "Sb", "Al", "Al", "Sb", "Sb", "Al", "Al", "Sb", "Sb", "Al", "Al", "Sb", "Sb", "Al", "Al", "Sb", "Sb", "Al", "Al", "Sb", "Sb", "N", "N", "Mo", "Mo", "Mo", "Mo", "Mo", "Mo", "Mo", "Mo", "N", "N", "Mo", "Mo", "N", "N", "Mo", "Mo", "Mo", "Mo", "N", "N", "Mo", "Mo", "Mo", "Mo", "N", "N", "Mo", "Mo"], "cartesian_positions_angstrom": [[1.922, 2.184, -13.788], [1.922, 6.554, -13.789], [-0.196, 6.55, -13.778], [-0.197, 2.18, -13.778], [-2.239, 4.368, -13.616], [2.131, 4.367, -13.616], [4.26, 4.37, -11.916], [-0.11, 4.367, -11.916], [-2.082, 6.55, -11.807], [-2.085, 2.18, -11.808], [0.006, 6.552, -11.73], [0.004, 2.182, -11.73], [-2.204, 4.366, -9.969], [2.166, 4.365, -9.969], [-0.021, 4.373, -8.467], [4.349, 4.373, -8.467], [0.001, 2.189, -6.962], [0.001, 6.559, -6.962], [-2.185, 2.185, -5.408], [2.185, 2.185, -5.408], [-2.185, 4.37, -3.863], [2.185, 4.37, -3.863], [0.0, 0.0, -2.318], [0.0, 4.37, -2.318], [0.0, 2.185, -0.772], [0.0, 6.555, -0.772], [2.185, 6.555, 0.772], [2.185, 2.185, 0.772], [-2.185, 4.37, 2.318], [2.185, 4.37, 2.318], [0.0, 0.0, 3.863], [0.0, 4.37, 3.863], [0.0, 2.185, 5.408], [0.0, 6.555, 5.408], [-2.187, 2.187, 6.941], [2.184, 2.187, 6.941], [-2.183, 4.372, 8.494], [2.188, 4.372, 8.493], [0.001, 8.712, 9.998], [0.002, 4.342, 9.998], [0.002, 2.157, 11.506], [0.002, 6.527, 11.506], [2.183, 4.358, 13.276], [-2.187, 4.359, 13.274], [2.188, 2.265, 13.356], [-2.182, 2.269, 13.356], [-0.002, 8.606, 13.461], [0.001, 4.236, 13.461], [0.0, 2.109, 15.163], [0.001, 6.479, 15.163], [2.185, 4.161, 15.324], [-2.185, 4.162, 15.323], [-2.19, 6.288, 15.339], [2.18, 6.288, 15.337], [0.006, 4.194, 17.111], [0.006, 8.564, 17.111], [0.017, 6.308, 17.235], [0.017, 1.938, 17.235], [-2.184, 6.446, 17.404], [2.186, 6.445, 17.403], [-2.167, 4.208, 19.027], [2.203, 4.209, 19.027], [0.028, 4.309, 19.16], [0.028, 8.679, 19.16], [-0.069, 2.105, 19.305], [-0.069, 6.475, 19.305], [-2.198, 6.461, 20.928], [2.172, 6.462, 20.927], [2.017, 4.297, 21.098], [-2.353, 4.297, 21.098], [-0.088, 4.284, 21.208], [-0.088, 8.654, 21.208]]}, "structure_relaxed_in_r2scan": {"lattice_angstrom": [[4.37, 4.37, 0.0], [-4.37, 4.37, 0.0], [0.286, -0.268, 37.117]], "species": ["N", "N", "Mo", "Mo", "Mo", "Mo", "Mo", "Mo", "Mo", "Mo", "N", "N", "Sb", "Sb", "Al", "Al", "Sb", "Sb", "Al", "Al", "Sb", "Sb", "Al", "Al", "Sb", "Sb", "Al", "Al", "Sb", "Sb", "Al", "Al", "Sb", "Sb", "Al", "Al", "Sb", "Sb", "Al", "Al", "Sb", "Sb", "N", "N", "Mo", "Mo", "Mo", "Mo", "Mo", "Mo", "Mo", "Mo", "N", "N", "Mo", "Mo", "N", "N", "Mo", "Mo", "Mo", "Mo", "N", "N", "Mo", "Mo", "Mo", "Mo", "N", "N", "Mo", "Mo"], "cartesian_positions_angstrom": [[1.936, 2.177, -13.97], [1.937, 6.55, -13.964], [-0.314, 6.556, -13.91], [-0.307, 2.172, -13.908], [-2.308, 4.375, -13.792], [2.058, 4.376, -13.796], [4.245, 4.368, -12.111], [-0.136, 4.374, -12.127], [-2.11, 6.558, -11.927], [-2.104, 2.187, -11.925], [0.025, 6.556, -11.907], [0.027, 2.189, -11.906], [-2.189, 4.376, -10.03], [2.184, 4.376, -10.029], [0.002, 4.37, -8.465], [4.371, 4.37, -8.463], [0.0, 2.186, -6.942], [0.0, 6.554, -6.942], [-2.185, 2.185, -5.408], [2.185, 2.185, -5.408], [-2.185, 4.37, -3.863], [2.185, 4.37, -3.863], [0.0, 0.0, -2.318], [0.0, 4.37, -2.318], [0.0, 2.185, -0.772], [0.0, 6.555, -0.772], [2.185, 6.555, 0.772], [2.185, 2.185, 0.772], [-2.185, 4.37, 2.318], [2.185, 4.37, 2.318], [0.0, 0.0, 3.863], [0.0, 4.37, 3.863], [0.0, 2.185, 5.408], [0.0, 6.555, 5.408], [-2.185, 2.188, 6.941], [2.186, 2.185, 6.943], [-2.184, 4.37, 8.477], [2.186, 4.373, 8.47], [-0.002, 8.742, 9.995], [0.006, 4.368, 9.998], [0.02, 2.181, 11.568], [0.014, 6.555, 11.562], [2.193, 4.4, 13.439], [-2.178, 4.433, 13.42], [2.2, 2.269, 13.465], [-2.181, 2.334, 13.44], [-0.027, 8.645, 13.656], [0.025, 4.284, 13.638], [-0.005, 2.072, 15.312], [0.031, 6.418, 15.318], [2.163, 4.065, 15.451], [-2.179, 4.101, 15.424], [-2.251, 6.306, 15.508], [2.138, 6.31, 15.454], [-0.007, 4.165, 17.272], [-0.026, 8.528, 17.257], [-0.054, 6.304, 17.392], [-0.058, 1.932, 17.391], [-2.218, 6.238, 17.573], [2.166, 6.218, 17.548], [-2.198, 4.104, 19.179], [2.183, 4.12, 19.167], [-0.097, 4.058, 19.332], [-0.093, 8.423, 19.321], [-0.029, 1.923, 19.464], [0.006, 6.292, 19.465], [-2.288, 6.282, 21.073], [2.081, 6.286, 21.082], [2.176, 4.081, 21.246], [-2.196, 4.083, 21.255], [0.07, 4.102, 21.395], [0.066, 8.471, 21.385]]}}], "notes_on_the_results": {"notes": ["in cell 2 the two interfaces together are rich in the semiconductor's anions, as the search could choose among a face's endings and add atoms; a real contact with fewer to draw on could have another barrier", "the relaxation of cell 2 stopped before it had settled, so those values aren't a fully relaxed interface's", "the search could add or remove atoms at the chemical potentials given, as if from a reservoir, and the interface energy includes what that gained; had the two crystals been their only source, with pure elements left over, the same cells would give 1.12 J/m², or less if those elements reacted in turn", "the learned potential has this contact's own cell up to 4% from r²SCAN's, so its choice of cells, and the strain energy that the interface energy rests on, are less sure"]}, "run_times": ["structure search with the learned potential PET-MAD, 2 runs (72 to 146 atoms): 545 to 800 s each on 16 vCPUs (AMD EPYC).", "r²SCAN relaxation in our DFT code, 2 runs (72 to 146 atoms): 145 to 574 s each on 16 vCPUs (AMD EPYC).", "r²SCAN single point in our DFT code (146 atoms): 1,010 s on 16 vCPUs (AMD EPYC).", "r²SCAN single point in our DFT code (72 atoms): 44 s on 16 vCPUs (AMD EPYC)."]}